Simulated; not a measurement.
{"material": "amorphous SiO₂/largely crystalline HfO₂ with an oxide layer of 50% Al and 50% Mg", "family": "dipole layers between amorphous silica and largely crystalline hafnia", "design": {"dopant": "Al", "codopant": "Mg", "share": 50}, "added_cations_1e14_per_cm2": {"Al": 3.63, "Mg": 3.63}, "method": "Learned potentials made this structure. NEP89 quenched the two films, and PET-MAD relaxed them, and then, with every mass set to 25 u, melted the middle of the stack at 5000 K, held it at 3200 K for 4.5 ps, cooled it to 1400 K in 9 ps and then to 100 K, and relaxed it. r²SCAN at 500 eV (PAW, Γ point, dipole correction) then relaxed it for up to 12 steps, towards 0.12 eV/Å. Atoms tagged 0 stayed where the potentials put them, and those tagged 2 moved as one body. The undoped stacks' and crystalline oxides' values were calculated beforehand in the DFT code, with the same PAW files. A threshold shift is the vacuum step of a blank, which is the same stack with a layer of HfO₂, less this stack's.", "check_against_measurements": "This method missed its check: for six elements, differences between mean shifts were 0.32 V off, where 0.25 was allowed and predicting no change gives 0.44. That supports a large change's direction, and not its size. The other quantities are unchecked. Measured with Al alone, in other stacks: +40 mV for each 10¹⁴/cm² (Suarez-Segovia et al., IEEE Electron Device Letters), and +0.12 V for 0.56 nm of its oxide (Zheng et al., IEEE Transactions on Electron Devices, 2022).", "limits": "There is no silicon channel, gate metal or fixed charge, and the layer was put at the interface by hand. The potentials have no explicit long-range electrostatics. PET-MAD's energies favour large dipoles more than r²SCAN's do, so it probably exaggerates differences between layers. The slab's free faces can set its gap. The melt's height is fixed by an assumed volume for each oxide, which the added thickness mostly repeats.", "note": "This is one small glass. Its step scatters from glass to glass by 0.6 to 1.2 V, depending on the layer, so only the mean of many is a prediction. A state's shares are as the DFT code divides it among the atoms, and another division would give other shares.", "zero_of_the_shifts": "The blank only adds HfO₂ to HfO₂, which should shift nothing, yet its vacuum step lies 0.26 ± 0.05 V from that of the stack with no layer, for an unknown cause. So the zero of these shifts is unsure by about that much, and those from the blank were mostly more negative than the measured ones.", "threshold_shift_of_all_cells_V": {"mean": -0.264, "standard_error": 0.083, "cells": 128, "mean_from_the_stack_with_no_layer": 0.0}, "r2SCAN": {"vacuum_step_hafnia_less_silica_eV": -2.169, "slab_gap_eV": 3.707, "highest_filled_state_shares": {"O": 0.95, "Si": 0.04, "Hf": 0.0, "Al": 0.0, "Mg": 0.01}, "lowest_empty_state_shares": {"O": 0.35, "Si": 0.0, "Hf": 0.65, "Al": 0.0, "Mg": 0.0}, "threshold_shift_V": 1.078, "largest_force_left_eV_per_angstrom": 0.1, "dopants": {"Al": {"effective_coordination_number": 4.11, "oxygen_bond_angstrom": 1.782, "share_of_its_oxygens_on_Si": 0.58, "share_of_its_oxygens_on_Hf": 0.33}, "Mg": {"effective_coordination_number": 4.16, "oxygen_bond_angstrom": 2.009, "share_of_its_oxygens_on_Si": 0.65, "share_of_its_oxygens_on_Hf": 0.59}}, "Si_O_Si_bridges": 38, "oxygens_on_one_Si": 21, "O_O_bonds": 0}, "structure_from_the_learned_potentials": {"cell_angstrom": [10.5, 10.5, 28.0], "elements": "O O O Si O O Si Si O O O O O O Si O O Si Si O O O Si O O Si Si Si Si O O O Si Si O O O O O O O O O Si O Si O O O O O O Si Si Si O Si O Si O Si O O Si O Si Si O O O O O O O Hf Hf O O O Hf O O O Hf O Hf Hf O O O O Hf O Hf O O Hf O Hf O Hf O O Hf O Hf O O O O O O Hf O O O O Hf Hf Hf O O O O O Hf O Hf O O O Hf Hf Hf O O Hf O Hf O O O O O Al O O O O O Mg O Al O Mg Al Mg Al Mg O O O", "tags": "010101000100110001111001111100000010100001110011001100111000000011110011212111122111122221111111211112222122122221112211222111121211211221221121111111111111111111", "positions_angstrom": [[1.491, 1.993, 8.78], [2.278, 3.982, 10.449], [9.067, 2.102, 5.274], [1.505, 6.994, 17.89], [9.126, 8.83, 7.432], [9.627, 9.144, 13.883], [10.117, 4.784, 8.156], [3.852, 3.66, 6.443], [1.049, 8.034, 7.499], [6.743, 8.432, 11.877], [8.272, 7.332, 5.432], [5.706, 0.946, 8.001], [7.467, 1.94, 9.882], [0.275, 10.16, 8.939], [5.2, 6.271, 7.058], [8.322, 10.027, 5.237], [3.523, 3.583, 8.003], [0.784, 0.91, 9.85], [4.105, 1.649, 14.44], [2.536, 5.077, 13.727], [2.597, 1.07, 14.79], [2.605, 4.09, 5.531], [10.39, 8.672, 8.434], [4.991, 8.555, 10.089], [6.924, 5.682, 12.345], [8.517, 1.633, 11.133], [6.167, 9.452, 10.697], [6.182, 7.05, 12.793], [1.323, 4.971, 5.906], [8.034, 4.657, 5.628], [4.728, 7.453, 6.052], [4.507, 6.543, 8.505], [7.152, 0.854, 8.752], [3.943, 8.838, 6.348], [2.603, 7.662, 10.094], [4.949, 4.838, 6.354], [10.051, 4.705, 9.726], [9.481, 3.463, 7.452], [6.614, 1.457, 5.556], [8.233, 0.871, 7.533], [0.058, 4.29, 5.166], [7.168, 9.88, 9.494], [1.727, 0.506, 11.059], [3.896, 7.911, 9.15], [1.112, 4.947, 7.534], [1.286, 8.006, 5.886], [10.0, 1.715, 10.469], [3.942, 2.065, 10.121], [4.82, 10.1, 5.921], [6.773, 6.34, 7.319], [8.395, 2.998, 12.052], [10.42, 7.772, 9.81], [9.26, 3.594, 5.835], [5.319, 1.043, 6.411], [2.791, 2.902, 9.306], [2.304, 8.274, 17.286], [4.796, 1.757, 11.452], [9.29, 6.03, 7.517], [9.034, 8.709, 5.807], [0.013, 8.662, 5.158], [8.076, 6.075, 6.435], [2.578, 8.879, 5.498], [1.52, 6.485, 5.409], [8.101, 0.973, 5.91], [3.874, 1.394, 12.803], [0.534, 8.359, 13.721], [1.158, 7.575, 10.837], [1.256, 6.103, 11.502], [3.565, 8.89, 7.927], [4.25, 2.17, 6.015], [5.503, 0.303, 11.294], [8.176, 0.34, 11.966], [6.83, 5.46, 22.136], [0.452, 1.248, 16.611], [4.118, 5.697, 22.236], [4.563, 9.142, 18.428], [0.054, 4.071, 15.088], [8.137, 7.5, 17.748], [10.452, 9.137, 16.562], [4.235, 1.794, 22.275], [8.142, 0.345, 22.278], [9.774, 3.577, 17.995], [3.496, 0.002, 17.452], [6.538, 7.166, 16.255], [4.698, 3.182, 14.644], [6.9, 7.387, 21.449], [1.336, 3.653, 20.666], [5.197, 7.41, 22.668], [10.416, 3.577, 22.255], [4.61, 6.874, 12.592], [7.604, 10.373, 15.028], [8.752, 5.528, 18.424], [0.324, 7.608, 18.991], [9.487, 0.054, 15.384], [8.551, 0.088, 17.419], [0.228, 6.0, 17.332], [9.493, 9.167, 22.071], [2.448, 6.585, 19.237], [4.003, 5.4, 18.479], [4.833, 4.125, 17.243], [9.636, 1.573, 18.359], [7.959, 8.145, 22.842], [8.246, 6.27, 20.304], [9.109, 5.196, 21.829], [5.626, 2.043, 20.842], [1.023, 4.174, 17.145], [2.649, 2.203, 21.193], [4.829, 5.484, 20.421], [0.275, 2.012, 20.116], [2.264, 5.109, 21.672], [2.913, 0.086, 22.435], [8.418, 9.1, 20.36], [6.32, 3.965, 20.687], [6.806, 7.645, 14.238], [3.271, 9.584, 20.081], [2.173, 3.942, 18.83], [10.192, 6.856, 22.315], [4.108, 9.023, 21.905], [1.879, 10.07, 16.43], [6.491, 0.414, 16.656], [4.566, 3.744, 22.75], [5.426, 0.104, 22.395], [7.954, 3.384, 21.734], [0.33, 10.445, 18.954], [5.777, 8.968, 16.685], [9.453, 8.917, 18.396], [2.589, 5.785, 16.903], [9.32, 1.888, 21.612], [7.251, 2.28, 16.831], [0.141, 0.439, 22.222], [7.667, 5.36, 16.662], [6.547, 3.867, 15.979], [6.762, 0.204, 20.769], [3.636, 4.783, 15.356], [7.64, 3.73, 14.234], [2.812, 7.437, 22.131], [1.622, 0.307, 20.702], [7.232, 4.286, 19.042], [1.228, 6.914, 20.924], [5.733, 8.858, 20.502], [8.286, 1.415, 19.883], [10.432, 5.173, 20.203], [0.77, 8.883, 21.038], [5.999, 0.084, 18.709], [6.962, 3.961, 12.545], [5.639, 3.042, 11.903], [5.065, 7.011, 18.011], [5.412, 5.734, 15.362], [0.405, 6.848, 14.169], [1.079, 8.543, 12.154], [3.229, 5.723, 11.968], [2.391, 3.345, 16.006], [0.77, 5.2, 13.869], [0.078, 4.123, 12.63], [2.257, 0.025, 12.8], [0.661, 4.481, 10.992], [7.758, 9.456, 13.26], [9.331, 3.217, 13.674], [1.096, 2.299, 14.994], [9.954, 1.624, 14.154], [5.162, 0.784, 15.227], [1.65, 9.33, 14.447]]}, "structure_after_r2SCAN": {"cell_angstrom": [10.5, 10.5, 28.0], "elements": "O O O Si O O Si Si O O O O O O Si O O Si Si O O O Si O O Si Si Si Si O O O Si Si O O O O O O O O O Si O Si O O O O O O Si Si Si O Si O Si O Si O O Si O Si Si O O O O O O O Hf Hf O O O Hf O O O Hf O Hf Hf O O O O Hf O Hf O O Hf O Hf O Hf O O Hf O Hf O O O O O O Hf O O O O Hf Hf Hf O O O O O Hf O Hf O O O Hf Hf Hf O O Hf O Hf O O O O O Al O O O O O Mg O Al O Mg Al Mg Al Mg O O O", "tags": "010101000100110001111001111100000010100001110011001100111000000011110011212111122111122221111111211112222122122221112211222111121211211221221121111111111111111111", "positions_angstrom": [[1.491, 1.993, 8.78], [2.302, 4.003, 10.422], [9.067, 2.102, 5.274], [1.49, 7.144, 17.709], [9.126, 8.83, 7.432], [9.618, 9.169, 13.767], [10.117, 4.784, 8.156], [3.852, 3.66, 6.443], [1.049, 8.034, 7.499], [6.725, 8.426, 11.774], [8.272, 7.332, 5.432], [5.706, 0.946, 8.001], [7.462, 1.949, 9.865], [0.276, 10.156, 8.945], [5.2, 6.271, 7.058], [8.322, 10.027, 5.237], [3.523, 3.583, 8.003], [0.772, 0.92, 9.837], [4.107, 1.76, 14.348], [2.525, 5.084, 13.563], [2.6, 1.181, 14.714], [2.605, 4.09, 5.531], [10.39, 8.672, 8.434], [4.892, 8.625, 10.101], [6.968, 5.72, 12.257], [8.524, 1.657, 11.106], [6.128, 9.471, 10.648], [6.175, 7.057, 12.69], [1.323, 4.971, 5.906], [8.034, 4.657, 5.628], [4.728, 7.453, 6.052], [4.507, 6.543, 8.505], [7.152, 0.854, 8.752], [3.943, 8.838, 6.348], [2.581, 7.556, 10.056], [4.949, 4.838, 6.354], [10.033, 4.709, 9.72], [9.481, 3.463, 7.452], [6.614, 1.457, 5.556], [8.233, 0.871, 7.533], [0.058, 4.29, 5.166], [7.148, 9.87, 9.461], [1.73, 0.54, 11.036], [3.872, 7.899, 9.138], [1.112, 4.947, 7.534], [1.286, 8.006, 5.886], [10.003, 1.747, 10.442], [3.942, 2.046, 10.065], [4.82, 10.1, 5.921], [6.773, 6.34, 7.319], [8.374, 3.029, 11.997], [10.395, 7.76, 9.796], [9.26, 3.594, 5.835], [5.319, 1.043, 6.411], [2.792, 2.895, 9.284], [2.318, 8.429, 17.146], [4.81, 1.792, 11.391], [9.29, 6.03, 7.517], [9.034, 8.709, 5.807], [0.013, 8.662, 5.158], [8.076, 6.075, 6.435], [2.578, 8.879, 5.498], [1.52, 6.485, 5.409], [8.101, 0.973, 5.91], [3.863, 1.476, 12.726], [0.545, 8.422, 13.643], [1.137, 7.548, 10.807], [1.201, 6.089, 11.502], [3.565, 8.89, 7.927], [4.25, 2.17, 6.015], [5.521, 0.335, 11.284], [8.197, 0.35, 11.915], [6.789, 5.609, 21.948], [0.419, 1.397, 16.463], [4.077, 5.846, 22.048], [4.523, 9.27, 18.256], [0.027, 4.187, 14.965], [8.122, 7.647, 17.582], [10.448, 9.252, 16.427], [4.194, 1.943, 22.088], [8.101, 0.494, 22.09], [9.749, 3.738, 17.826], [3.48, 0.177, 17.324], [6.507, 7.282, 16.137], [4.7, 3.285, 14.528], [6.858, 7.536, 21.262], [1.295, 3.802, 20.479], [5.155, 7.559, 22.481], [10.375, 3.726, 22.068], [4.606, 6.824, 12.498], [7.602, 10.419, 14.898], [8.747, 5.684, 18.259], [0.303, 7.752, 18.812], [9.483, 0.132, 15.213], [8.543, 0.201, 17.254], [0.212, 6.157, 17.156], [9.451, 9.316, 21.883], [2.415, 6.722, 19.06], [3.957, 5.521, 18.309], [4.795, 4.222, 17.114], [9.588, 1.739, 18.166], [7.918, 8.294, 22.655], [8.204, 6.419, 20.117], [9.067, 5.346, 21.642], [5.584, 2.193, 20.655], [0.996, 4.33, 16.962], [2.608, 2.353, 21.006], [4.787, 5.633, 20.233], [0.224, 2.17, 19.919], [2.223, 5.259, 21.485], [2.872, 0.235, 22.247], [8.376, 9.25, 20.173], [6.279, 4.115, 20.5], [6.777, 7.712, 14.117], [3.227, 9.728, 19.907], [2.147, 4.104, 18.662], [10.15, 7.006, 22.128], [4.066, 9.173, 21.718], [1.85, 10.246, 16.345], [6.5, 0.518, 16.513], [4.524, 3.893, 22.562], [5.385, 0.254, 22.208], [7.912, 3.533, 21.546], [0.337, 10.6, 18.754], [5.736, 9.094, 16.538], [9.431, 9.063, 18.236], [2.566, 5.93, 16.711], [9.278, 2.038, 21.425], [7.277, 2.384, 16.72], [0.099, 0.588, 22.035], [7.669, 5.494, 16.51], [6.538, 3.985, 15.911], [6.721, 0.353, 20.582], [3.629, 4.892, 15.19], [7.621, 3.802, 14.156], [2.77, 7.586, 21.944], [1.58, 0.457, 20.514], [7.2, 4.434, 18.867], [1.187, 7.064, 20.736], [5.692, 9.007, 20.315], [8.25, 1.554, 19.701], [10.382, 5.317, 20.016], [0.729, 9.032, 20.851], [5.965, 0.223, 18.541], [6.952, 4.003, 12.466], [5.627, 3.104, 11.809], [5.026, 7.13, 17.844], [5.404, 5.826, 15.258], [0.458, 6.917, 14.122], [1.106, 8.557, 12.085], [3.245, 5.664, 11.785], [2.381, 3.47, 15.866], [0.77, 5.282, 13.699], [0.079, 4.106, 12.552], [2.262, 0.119, 12.769], [0.665, 4.462, 10.941], [7.74, 9.452, 13.164], [9.306, 3.294, 13.599], [1.093, 2.425, 14.845], [9.956, 1.704, 14.026], [5.183, 0.882, 15.083], [1.615, 9.453, 14.355]]}, "run_times": ["melt and quench of 2 cells with the learned potential PET-MAD, 64 runs (162 atoms): 2,383 to 5,736 s each on 4 vCPUs (AMD EPYC, Intel Xeon).", "r²SCAN relaxation, 128 runs (162 atoms): 90 to 1,083 s each on 16 vCPUs (AMD EPYC, Intel Xeon).", "HSE06 single point, 4 runs (162 atoms): 473 to 665 s each on 16 vCPUs (AMD EPYC, Intel Xeon)."]}